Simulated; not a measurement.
{"material": "amorphous SiO₂/largely crystalline HfO₂ with an oxide layer of 75% Nd and 25% Mo", "family": "dipole layers between amorphous silica and largely crystalline hafnia", "design": {"dopant": "Nd", "codopant": "Mo", "share": 25}, "added_cations_1e14_per_cm2": {"Mo": 1.81, "Nd": 5.44}, "method": "Learned potentials made this structure. NEP89 quenched the two films, and PET-MAD relaxed them, and then, with every mass set to 25 u, melted the middle of the stack at 5000 K, held it at 3200 K for 4.5 ps, cooled it to 1400 K in 9 ps and then to 100 K, and relaxed it. r²SCAN in our DFT code at 500 eV (PAW, Γ point, dipole correction) then relaxed it for up to 12 steps, towards 0.12 eV/Å. Atoms tagged 0 stayed where the potentials put them, and those tagged 2 moved as one body. The undoped stacks' and crystalline oxides' values were calculated beforehand in our DFT code, with the same PAW files. A threshold shift is the vacuum step of a blank, which is the same stack with a layer of HfO₂, less this stack's. The learned potential is poor for open 4f shells, so it melted La in place of Nd, and only the DFT relaxation tells the two apart. There Nd is trivalent, with its 4f electrons held in the core, so their levels are left out of the gap.", "check_against_measurements": "This method missed its check: for six elements, differences between mean shifts were 0.32 V off, where 0.25 was allowed and predicting no change gives 0.44. That supports a large change's direction, and not its size. The other quantities are unchecked. No measured shift was compared for Mo. No measured shift was compared for Nd.", "limits": "There is no silicon channel, gate metal or fixed charge, and the layer was put at the interface by hand. The potentials have no explicit long-range electrostatics. PET-MAD's energies favour large dipoles more than r²SCAN's do, so it probably exaggerates differences between layers. The slab's free faces can set its gap. The melt's height is fixed by an assumed volume for each oxide, which the added thickness mostly repeats.", "note": "This is one small glass. Its step scatters from glass to glass by 0.6 to 1.2 V, depending on the layer, so only the mean of many is a prediction. A state's shares are as our DFT code divides it among the atoms, and another division would give other shares.", "caution": "Some of these results are doubtful; see the notes after them.", "zero_of_the_shifts": "The blank only adds HfO₂ to HfO₂, which should shift nothing, yet its vacuum step lies 0.26 ± 0.05 V from that of the stack with no layer, for an unknown cause. So the zero of these shifts is unsure by about that much, and those from the blank were mostly more negative than the measured ones.", "threshold_shift_of_all_cells_V": {"mean": -0.444, "standard_error": 0.076, "cells": 126, "mean_from_the_stack_with_no_layer": -0.181}, "r2SCAN": {"vacuum_step_hafnia_less_silica_eV": -0.795, "slab_gap_eV": 2.404, "highest_filled_state_shares": {"O": 0.96, "Si": 0.0, "Hf": 0.04, "Mo": 0.0, "Nd": 0.0}, "lowest_empty_state_shares": {"O": 0.38, "Si": 0.0, "Hf": 0.02, "Mo": 0.58, "Nd": 0.02}, "threshold_shift_V": -1.149, "largest_force_left_eV_per_angstrom": 0.071, "dopants": {"Mo": {"effective_coordination_number": 4.54, "oxygen_bond_angstrom": 1.851, "share_of_its_oxygens_on_Si": 0.1, "share_of_its_oxygens_on_Hf": 0.4}, "Nd": {"effective_coordination_number": 5.31, "oxygen_bond_angstrom": 2.384, "share_of_its_oxygens_on_Si": 0.37, "share_of_its_oxygens_on_Hf": 0.56}}, "Si_O_Si_bridges": 43, "oxygens_on_one_Si": 10, "O_O_bonds": 0}, "structure_from_the_learned_potentials": {"cell_angstrom": [10.5, 10.5, 30.0], "elements": "O O O O O Si Si O Si Si Si Si O O O O O O Si O O O Si O Si Si O Si Si O O O O O O Si O O O O Si O O O O Si Si Si O O O Si Si Si O O O O O O O Si O O O Si O O Si Si O O Hf Hf O Hf Hf O Hf O O O O O Hf O O O O Hf O O Hf Hf Hf Hf Hf O Hf O O Hf Hf O O O O O O O O Hf O O Hf O Hf O O O O O Hf O O Hf O O O O O Hf O O O O Hf O Hf O O O Hf O O O O O O Mo Nd O Nd O Nd O O O Nd O O O O O Nd Mo Nd", "tags": "11100010101011010011110001001100010111001110101101010011110111000111000021212112221112111112212111112221211122222222222121111112212221112112122211111111111111111111111", "positions_angstrom": [[8.49, 0.108, 10.781], [10.151, 6.618, 11.23], [0.29, 5.732, 14.73], [3.056, 2.138, 5.614], [9.836, 2.84, 7.907], [6.588, 8.017, 8.864], [0.096, 4.188, 14.223], [6.633, 6.939, 7.659], [3.073, 8.255, 9.759], [5.746, 5.693, 7.171], [8.372, 3.968, 11.894], [9.728, 3.36, 6.352], [10.224, 8.918, 9.926], [7.494, 8.676, 14.53], [7.892, 8.933, 8.709], [5.473, 2.556, 13.05], [4.562, 0.267, 6.781], [6.863, 2.815, 7.847], [4.592, 6.96, 14.402], [3.949, 4.318, 11.946], [8.191, 2.391, 11.885], [6.431, 7.308, 10.326], [1.737, 2.535, 6.448], [1.404, 1.349, 7.524], [3.181, 6.99, 7.027], [0.116, 5.286, 10.385], [0.522, 5.616, 8.856], [4.098, 9.515, 7.648], [0.382, 8.111, 11.15], [4.806, 3.555, 15.776], [2.936, 9.624, 8.8], [5.341, 8.984, 8.537], [10.031, 4.957, 6.478], [1.849, 7.73, 10.642], [1.696, 6.51, 6.626], [1.259, 1.166, 11.354], [4.194, 8.426, 10.965], [6.498, 9.165, 12.103], [3.284, 7.019, 8.662], [5.412, 4.876, 8.533], [6.904, 9.824, 13.544], [0.606, 1.67, 9.972], [6.818, 4.512, 11.913], [1.871, 3.975, 7.216], [3.577, 5.706, 14.504], [6.883, 3.196, 6.252], [2.386, 3.844, 12.087], [5.426, 3.572, 11.782], [3.531, 8.483, 6.525], [2.389, 2.262, 11.762], [0.426, 2.668, 5.492], [5.601, 7.917, 11.592], [5.512, 3.273, 8.647], [0.095, 1.511, 8.479], [9.273, 4.377, 10.599], [9.261, 4.432, 13.226], [1.446, 4.643, 11.045], [10.45, 3.121, 15.413], [6.562, 4.777, 6.122], [8.201, 0.273, 13.354], [10.469, 1.198, 12.382], [8.983, 9.817, 9.472], [9.449, 0.382, 8.382], [4.343, 6.039, 6.447], [8.344, 2.953, 5.644], [8.889, 0.969, 12.086], [5.486, 2.94, 10.256], [5.362, 7.026, 12.933], [0.892, 5.282, 7.318], [4.426, 1.811, 6.405], [4.299, 2.592, 7.828], [5.72, 2.302, 5.557], [7.303, 1.893, 24.078], [0.173, 8.363, 20.354], [2.05, 0.749, 24.498], [1.95, 5.979, 18.637], [3.802, 1.9, 24.078], [9.083, 7.06, 20.474], [9.007, 5.845, 18.76], [2.047, 6.003, 24.506], [0.299, 3.153, 22.499], [9.05, 8.443, 24.447], [0.476, 9.777, 18.91], [2.247, 7.581, 17.251], [3.619, 3.468, 20.317], [5.554, 0.749, 24.501], [5.111, 7.327, 19.486], [5.436, 4.201, 20.923], [2.031, 9.761, 20.863], [7.234, 3.44, 20.145], [3.367, 2.217, 18.582], [0.297, 5.678, 22.691], [3.797, 7.153, 24.075], [5.23, 1.311, 18.392], [9.05, 9.81, 22.969], [6.955, 7.508, 20.52], [7.547, 0.16, 20.096], [6.056, 1.559, 20.311], [0.249, 3.22, 20.254], [9.064, 4.287, 20.85], [9.047, 6.001, 24.508], [0.299, 1.896, 24.078], [5.551, 9.814, 22.972], [9.18, 9.755, 20.927], [5.549, 6.005, 24.505], [4.979, 0.965, 16.44], [5.729, 9.41, 20.917], [1.948, 2.001, 20.684], [7.302, 0.428, 22.68], [5.549, 3.191, 24.452], [9.05, 3.188, 24.461], [2.049, 9.817, 22.969], [2.046, 8.444, 24.441], [0.299, 8.404, 22.488], [7.3, 7.15, 24.078], [0.299, 0.431, 22.683], [9.049, 4.56, 22.986], [7.309, 3.151, 22.499], [5.546, 8.445, 24.447], [0.604, 2.09, 18.446], [3.8, 8.405, 22.489], [0.328, 4.82, 18.906], [2.049, 6.618, 15.47], [3.643, 4.944, 18.878], [7.111, 5.641, 19.628], [1.992, 0.655, 19.259], [1.958, 4.493, 20.818], [7.304, 8.4, 22.491], [3.799, 5.677, 22.692], [3.867, 10.194, 19.004], [3.803, 0.431, 22.685], [5.55, 4.565, 22.983], [2.051, 3.19, 24.453], [1.554, 3.919, 13.502], [8.717, 1.857, 19.913], [5.923, 3.202, 18.424], [0.298, 7.152, 24.075], [3.328, 1.651, 14.599], [3.832, 8.627, 20.317], [9.048, 0.744, 24.499], [2.109, 7.377, 20.103], [7.302, 5.677, 22.691], [2.047, 4.564, 22.982], [3.801, 3.153, 22.496], [7.083, 2.155, 15.342], [5.543, 6.996, 15.713], [1.64, 10.365, 16.832], [2.022, 10.291, 11.501], [7.945, 6.649, 17.227], [0.546, 8.983, 17.088], [2.316, 2.8, 16.343], [5.575, 0.052, 14.072], [6.994, 8.702, 16.873], [7.138, 0.496, 18.087], [3.209, 10.221, 13.482], [3.426, 8.14, 14.522], [9.416, 9.6, 16.749], [0.549, 8.149, 15.382], [5.671, 5.381, 17.654], [8.38, 3.941, 18.222], [0.004, 7.413, 18.338], [7.524, 8.755, 19.161], [0.107, 8.64, 12.632], [2.054, 5.064, 16.717], [8.97, 2.04, 17.259], [5.371, 2.089, 14.96], [9.324, 7.361, 13.889]]}, "structure_after_r2SCAN": {"cell_angstrom": [10.5, 10.5, 30.0], "elements": "O O O O O Si Si O Si Si Si Si O O O O O O Si O O O Si O Si Si O Si Si O O O O O O Si O O O O Si O O O O Si Si Si O O O Si Si Si O O O O O O O Si O O O Si O O Si Si O O Hf Hf O Hf Hf O Hf O O O O O Hf O O O O Hf O O Hf Hf Hf Hf Hf O Hf O O Hf Hf O O O O O O O O Hf O O Hf O Hf O O O O O Hf O O Hf O O O O O Hf O O O O Hf O Hf O O O Hf O O O O O O Mo Nd O Nd O Nd O O O Nd O O O O O Nd Mo Nd", "tags": "11100010101011010011110001001100010111001110101101010011110111000111000021212112221112111112212111112221211122222222222121111112212221112112122211111111111111111111111", "positions_angstrom": [[8.692, -0.061, 10.808], [10.166, 6.596, 11.221], [0.166, 5.723, 14.502], [3.056, 2.138, 5.614], [9.836, 2.84, 7.907], [6.588, 8.017, 8.864], [0.016, 4.156, 14.079], [6.633, 6.939, 7.659], [3.067, 8.26, 9.761], [5.746, 5.693, 7.171], [8.315, 3.899, 11.728], [9.728, 3.36, 6.352], [10.302, 8.762, 9.696], [7.515, 8.69, 14.356], [7.892, 8.933, 8.709], [5.407, 2.511, 12.953], [4.562, 0.267, 6.781], [6.863, 2.815, 7.847], [4.505, 7.045, 14.279], [3.917, 4.336, 11.876], [8.178, 2.321, 11.562], [6.41, 7.261, 10.291], [1.737, 2.535, 6.448], [1.404, 1.349, 7.524], [3.181, 6.99, 7.027], [0.078, 5.26, 10.359], [0.522, 5.616, 8.856], [4.098, 9.515, 7.648], [0.368, 8.103, 11.055], [4.7, 3.558, 15.662], [2.936, 9.624, 8.8], [5.341, 8.984, 8.537], [10.031, 4.957, 6.478], [1.878, 7.717, 10.69], [1.696, 6.51, 6.626], [1.242, 1.188, 11.35], [4.206, 8.485, 10.938], [6.575, 9.177, 11.945], [3.284, 7.019, 8.662], [5.412, 4.876, 8.533], [6.918, 9.85, 13.395], [0.582, 1.696, 9.973], [6.778, 4.466, 11.834], [1.871, 3.975, 7.216], [3.54, 5.757, 14.364], [6.883, 3.196, 6.252], [2.374, 3.822, 12.058], [5.374, 3.556, 11.729], [3.531, 8.483, 6.525], [2.422, 2.243, 11.716], [0.426, 2.668, 5.492], [5.614, 7.946, 11.532], [5.512, 3.273, 8.647], [0.095, 1.511, 8.479], [9.188, 4.423, 10.459], [9.21, 4.299, 13.057], [1.374, 4.576, 11.032], [10.342, 3.1, 15.27], [6.562, 4.777, 6.122], [8.144, 0.399, 13.29], [10.469, 1.306, 12.392], [9.062, 9.742, 9.42], [9.449, 0.382, 8.382], [4.343, 6.039, 6.447], [8.344, 2.953, 5.644], [8.924, 0.971, 12.016], [5.441, 2.895, 10.225], [5.376, 7.071, 12.869], [0.892, 5.282, 7.318], [4.426, 1.811, 6.405], [4.299, 2.592, 7.828], [5.72, 2.302, 5.557], [7.229, 1.944, 23.751], [0.098, 8.4, 20.044], [1.976, 0.8, 24.17], [1.874, 6.004, 18.365], [3.728, 1.95, 23.75], [8.995, 7.108, 20.165], [8.914, 5.889, 18.444], [1.973, 6.054, 24.178], [0.226, 3.204, 22.172], [8.976, 8.494, 24.119], [0.405, 9.821, 18.616], [2.168, 7.61, 16.977], [3.557, 3.529, 19.98], [5.481, 0.8, 24.173], [5.046, 7.381, 19.121], [5.355, 4.268, 20.611], [1.975, 9.816, 20.54], [7.152, 3.5, 19.84], [3.28, 2.257, 18.227], [0.224, 5.729, 22.363], [3.724, 7.204, 23.748], [5.156, 1.364, 18.144], [8.977, 9.861, 22.641], [6.888, 7.557, 20.217], [7.499, 0.212, 19.795], [5.986, 1.584, 20.032], [0.158, 3.259, 19.924], [8.99, 4.338, 20.53], [8.974, 6.052, 24.181], [0.225, 1.947, 23.751], [5.477, 9.865, 22.645], [9.124, 9.808, 20.605], [5.476, 6.056, 24.177], [4.991, 0.85, 16.211], [5.651, 9.444, 20.59], [1.874, 2.058, 20.348], [7.228, 0.479, 22.353], [5.475, 3.242, 24.125], [8.977, 3.238, 24.133], [1.975, 9.868, 22.642], [1.973, 8.495, 24.114], [0.225, 8.455, 22.161], [7.227, 7.201, 23.75], [0.225, 0.482, 22.355], [8.976, 4.611, 22.658], [7.235, 3.202, 22.172], [5.472, 8.496, 24.12], [0.528, 2.134, 18.102], [3.727, 8.456, 22.162], [0.232, 4.876, 18.618], [1.934, 6.634, 15.244], [3.58, 5.0, 18.559], [7.024, 5.688, 19.33], [1.919, 0.694, 18.944], [1.897, 4.552, 20.481], [7.231, 8.451, 22.163], [3.725, 5.728, 22.365], [3.8, 10.255, 18.707], [3.729, 0.482, 22.357], [5.476, 4.616, 22.655], [1.978, 3.241, 24.125], [1.538, 3.876, 13.476], [8.663, 1.912, 19.586], [5.804, 3.262, 18.188], [0.224, 7.203, 23.747], [3.276, 1.64, 14.498], [3.764, 8.671, 19.992], [8.975, 0.795, 24.171], [2.029, 7.434, 19.796], [7.228, 5.728, 22.364], [1.973, 4.614, 22.654], [3.728, 3.204, 22.168], [7.021, 2.233, 15.227], [5.408, 7.154, 15.613], [1.53, 10.401, 16.513], [1.947, 10.283, 11.456], [7.831, 6.705, 16.944], [0.409, 9.048, 16.798], [2.151, 2.822, 16.129], [5.55, 0.01, 13.891], [6.918, 8.776, 16.635], [7.075, 0.552, 17.797], [3.284, 10.267, 13.327], [3.313, 8.195, 14.279], [9.301, 9.721, 16.486], [0.396, 8.139, 15.142], [5.606, 5.471, 17.433], [8.266, 3.993, 17.919], [-0.099, 7.476, 18.022], [7.477, 8.81, 18.874], [-0.092, 8.737, 12.436], [1.91, 5.075, 16.458], [8.858, 2.066, 16.994], [5.298, 2.104, 14.869], [9.25, 7.344, 13.672]]}, "notes_on_the_results": {"known_limit": "Where our DFT code holds a lanthanide's 4f shell in the core, it uses pslibrary's PAW files with an added f projector. That projector was set by agreement with VASP, so a repeat in VASP isn't wholly independent. "}, "run_times": ["melt and quench of 2 cells with the learned potential PET-MAD, 64 runs (167 atoms): 3,159 to 6,174 s each on 4 vCPUs (AMD EPYC).", "r²SCAN relaxation in our DFT code, 128 runs (167 atoms): 173 to 892 s each on 16 vCPUs (AMD EPYC, Intel Xeon).", "HSE06 single point in our DFT code, 4 runs (167 atoms): 528 to 905 s each on 16 vCPUs (AMD EPYC)."]}